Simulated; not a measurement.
{"formula": "Rb2Be2Si2O7", "space_group": "Pnn2", "property": "surface energy and band edges", "of": {"face": "(0 1 0)", "termination": "half a plane of Rb2O, with Si at 1.64 Å beneath it as cut"}, "method": {"name": "r²SCAN on a slab", "program": "dft"}, "notes": ["The cut leaves half of one plane on each side, and a face that ends in a whole plane can have very different values.", "The cut breaks 17.4 Rb–O (2.86 to 3.48 Å) and 2.2 Si–O (1.64 Å) bonds per nm², besides 2.2 Rb–O (3.56 Å) contacts, for the two new faces together.", "The slab is bare and stoichiometric. A learned potential (PET-OMat) chose its cut and starting positions, from which r²SCAN relaxed it.", "The remaining notes are on the crystal's structure and ground state.", "The gap in r²SCAN is typically 20 to 30% too narrow, by our tests."], "caution": "Some of these results are doubtful; see the notes after them.", "values": {"surface_energy_J_per_m2": null, "ionisation_energy_eV": null, "electron_affinity_eV": null}, "structure": {"cell": {"a": 5.146, "b": 8.307, "c": 8.917}, "sites": [["Rb", "2a", 0, 0, 0], ["Rb", "2b", 0, 0.5, 0.0518], ["Be", "4c", 0.0026, 0.257, 0.6869], ["Si", "4c", 0.0022, 0.1976, 0.3561], ["O", "2a", 0, 0, 0.3665], ["O", "4c", 0.0765, 0.2634, 0.5208], ["O", "4c", 0.215, 0.2461, 0.8064], ["O", "4c", 0.2166, 0.2499, 0.2334]], "relaxed_in": "r²SCAN", "starting_structure": "a calculated one from the Materials Project", "slab": {"atoms": 104, "thickness_A": 16.6, "surface_cell": {"a": 5.15, "b": 17.83, "gamma": 90.0}}}, "ground_state": {"method": "r²SCAN", "program": "dft", "energy_above_hull_meV_per_atom": 2, "magnetic_order": "none"}, "notes_on_the_results": {"notes": ["More than 3.5 Å below the face, neighbouring atoms move 0.7 Å against each other as the slab relaxes, so it may no longer be a piece of this crystal. So its figures are unreliable, and none is given as a value."], "on_the_method": {"known_error": "None applies, since it gives no value."}}, "run_times": {"this_property": ["The learned potential PET-OMat, first guess at the structure, which DFT may not use (26 atoms): 10 s on 4 vCPUs (AMD EPYC).", "The learned potential PET-OMat, screening and relaxations of candidate slabs, 5 runs: from 3.8 min (at most 128 atoms, 1 face) to 16 min (at most 128 atoms, 13 faces) on 16 vCPUs, summing to 35 min.", "r²SCAN single point, 16 runs: from 16 s (52 atoms, 6 k-points, cell with vacuum) to 7.2 min (156 atoms, 30 k-points, cell with vacuum) on 16 vCPUs, summing to 34 min.", "r²SCAN single point, 4 runs: from 16 s (26 atoms, 36 k-points) to 33 s (52 atoms, 16 k-points) on 4 vCPUs (AMD EPYC), summing to 95 s.", "r²SCAN relaxation in a fixed cell, 5 runs (cell with vacuum): from 34 s (52 atoms, 8 k-points, 6 steps) to 1.8 min (104 atoms, 4 k-points, 13 steps) on 16 vCPUs (AMD EPYC), summing to 5.8 min.", "r²SCAN single point with band energies, 2 runs (cell with vacuum): 86 s (78 atoms, 12 k-points, bands at 29 k-points) and 1.8 min (104 atoms, 9 k-points, bands at 20 k-points) on 16 vCPUs (AMD EPYC).", "r²SCAN single point with band energies, 2 runs (26 atoms, bands at 1 k-point): 14 s (16 k-points) and 15 s (24 k-points) on 4 vCPUs (AMD EPYC).", "HSE06 single point with band energies (26 atoms, 16 k-points, bands at 1 k-point): 30 s on 16 vCPUs (AMD EPYC).", "HSE06 single point (52 atoms, 6 k-points, cell with vacuum): 63 s on 16 vCPUs (AMD EPYC).", "Together these used 21 vCPU-hours.", "These runs were for 6 cuts of its faces together."]}}